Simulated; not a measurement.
{"formula": "AuSn4", "space_group": "Ccce", "property": "dilute substitutional solute", "of": {"solute": "Sb"}, "method": {"name": "r²SCAN supercell, relaxed in a fixed cell and corrected for its strain", "program": "dft", "known_error": "In pure non-magnetic metals, plain r²SCAN missed 22 measured heats of solution by 0.13 eV on average and up to 0.5, 32 changes of volume by 0.6 Å³ and up to 3.8, with transition metals' the worst, and 18 bindings with a vacancy by 0.07 eV and up to 0.2, and all three heats at saturation were 0.3 to 0.7 eV too high; no compound was checked."}, "notes": ["One atom of Sb took the place of one of Sn or Au in a supercell of 60 atoms that repeats every 11.9 Å, and the atoms were relaxed in the fixed cell. Each of two unlike sites was calculated.", "The values leave out spin–orbit coupling.", "The remaining notes are on the crystal's structure and ground state.", "r²SCAN puts grey tin, the reference for Sn, about 0.1 eV per atom too far below white tin, the metal (against the real difference in Mehl et al., arXiv:2010.07168). So a metal's formation energy can be about 0.1 eV too high for each Sn atom, as our fit to measured intermetallics also finds, with a wide scatter. That changes its energy above the hull only where elemental Sn is a competing phase."], "structure": {"origin_choice": 2, "cell": {"a": 6.577, "b": 11.854, "c": 6.538}, "sites": [["Au", "4a", 0, 0.25, 0.25], ["Sn", "16i", 0.1647, 0.1194, 0.5852]], "relaxed_in": "r²SCAN", "starting_structure": "a calculated one from the Materials Project"}, "values": {"replaces": "Sn", "heat_of_solution_from_its_element_eV": 0.16, "chemical_potential_of_the_replaced_atom_for_that_heat_from_its_element_eV": 0.0, "heat_of_solution_at_saturation_eV": 0.21, "change_of_volume_Å3_per_solute_atom": 2.4}, "ground_state": {"method": "r²SCAN", "program": "dft", "energy_above_hull_meV_per_atom": 85, "magnetic_order": "none"}, "notes_on_the_results": {"notes": ["Its heat of solution on Sn is 0.16 eV, counted from rhombohedral Sb (space group R-3m). By these energies the host lies above a mixture of other phases, and so can't grow in equilibrium. The conditions that those would set stand in for its growth, with a chemical potential, counted from the element at 0 K, of 0.00 eV for Sn. The heat would be 0.79 eV on Au. At saturation the heat on Sn is 0.21 eV, with chemical potentials, counted from the elements at 0 K, of −0.05 eV for Sb and 0.00 eV for Sn, in equilibrium with elemental Sn, solid Au₂Sn₃ from our own calculations and solid AuSnSb (structure by analogy). That heat depends on how stable solid Au₂Sn₃ and solid AuSnSb really are, for which only a predicted structure was used. The higher the heat at saturation, the less dissolves. The host lies 85 meV per atom above its competing phases of other formulas, and is taken as level with them for the chemical potentials, which is a convention: setting them by the host and some of those phases could move a heat by many times that much.", "With the Sb on Sn, relaxing moves the nearest atoms: 2 Au by 0.02 Å inwards on average; 6 Sn by 0.02 Å outwards on average. The Sb ends 0.07 Å off the site, and as nearest neighbours has 2 Au at 2.90 to 2.94 Å and 6 Sn at 3.02 to 3.50 Å. By the cell's stress and the host's bulk modulus, each atom of Sb would swell the crystal by 2.4 Å³, or 9% of a mean atom's volume. This state has no moments, and no run started with one on the solute.", "On Au the Sb would change the volume by +19.3 Å³, and has 8 Sn at 3.12 Å.", "No site between the atoms was calculated. Each cell was relaxed again after the Sb had been pushed 0.3 Å off its place, so that no symmetry could hold it. That gained no more than 0.02 eV. A lower form may still have been missed. Zero-point motion and the entropy of vibrations are left out."]}, "run_times": {"this_property": ["Choice of a supercell: 2 s on 16 vCPUs (AMD EPYC).", "r²SCAN single point, 5 runs: from 15 s (10 atoms, 750 k-points) to 6.6 min (60 atoms, 5×5×5 k-mesh) on 16 vCPUs (AMD EPYC), summing to 10 min.", "r²SCAN relaxation in a fixed cell, 6 runs (60 atoms, 16 k-points): from 75 s (4 steps) to 2.6 min (5 steps) on 16 vCPUs (AMD EPYC), summing to 13 min.", "Together these used 6.2 vCPU-hours.", "Its runs, timed or not, include those on the perfect crystal, but not any shared ones behind its elements' energies and its competing phases."]}}